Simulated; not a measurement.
{"material": "amorphous Ge₁₃Se₅₃S₂₆Te₈", "family": "infrared chalcogenide glasses", "design": {"base": "Se", "second": "Ge", "second_percent": 13, "third": "S", "third_percent": 26, "fourth": "Te", "fourth_percent": 8}, "nominal_atomic_percent": {"Ge": 13.0, "S": 26.0, "Se": 53.0, "Te": 8.0}, "method": "One cell of this glass, which learned potentials quenched from the melt and DFT then relaxed. One cell's values scatter about the glass's. The melts were cooled under a load, which was chosen to bring six trial glasses near their measured densities. So fast a quench leaves more disorder than a real glass has, and the composition may really crystallise or unmix. VASP then calculated the cells in r²SCAN+rVV10 at one k-point, without spin. A cell counts as relaxed if no force is over 0.15 eV/Å. A learned potential proposes how the ions follow a strain or a field, and directions in which it slides are pinned. That can leave one cell's modulus a fifth too high. The moduli are Voigt's averages, an upper bound. Neighbours are counted within 0.4 Å of the sum of their covalent radii but not across four-membered rings, and their means are over the atoms. The mean bond length averages each kind of bond's median. The formation energy is from the elements' crystals and molecules, whose runs had their own cutoff and k-meshes, with no correction. The electrons' responses are plain r²SCAN's. The spectrum is of independent electrons on a finer mesh, with the empty bands raised by HSE06's shift. Tauc's line is fitted where α is 100,000 to 400,000 per cm. The index is at 1550 nm, from that spectrum alone. The index leaves out the defects' absorption, below the Tauc gap or under 0.25 eV in r²SCAN. A nearly gapless cell's index can be a fifth from the others'.", "check_against_measurements": {"summary": "Against measurements on chalcogenide films and glasses, this method's mean error, and its root-mean-square error in a change, were: density 3% low and 4% (32 cases, and 1 with no value); Young's modulus 14% low and 20% (32 cases); index 7% high and 11% (18 cases); dielectric constant κ 4% high and 24% (8 cases, and 2 with no value); Tauc gap 22% low and 29% (27 cases). Over amorphous materials of all sorts, they were 1% high and 2% for 50 bond lengths, and 1% high and 13% for 53 coordination numbers. Between like materials the Tauc gap did no better than predicting no change. There were too few cases to judge dielectric constant κ. No formation energy or thermal conductivity was compared.", "properties": {"density": {"bar": "met", "least_change_taken_as_resolved": "10%"}, "Young's modulus": {"bar": "missed, with an error in a change of 20%, against a bar of 13% and 44% for predicting no change", "least_change_taken_as_resolved": "22%"}, "refractive index": {"bar": "missed, with an error in a change of 11%, against a bar of 3.5% and 22% for predicting no change", "least_change_taken_as_resolved": "13%"}, "mean bond length": {"bar": "missed, with an error in a change of 2.7% among films, against a bar of 2% and 22% for predicting no change", "least_change_taken_as_resolved": "4%"}, "mean coordination number": {"bar": "missed, with an error in a change of 13% (15% among films), against a bar of 10% and 69% for predicting no change", "least_change_taken_as_resolved": "17%"}}, "failed": {"Tauc gap, between like materials": "an error in a change of 29%, against a bar of 9% and 24% for predicting no change"}}, "atoms_in_the_cell": {"Ge": 13, "S": 26, "Se": 53, "Te": 8}, "density_g_per_cm3": 3.763, "youngs_modulus_gpa": 10.164, "mean_coordination": 2.28, "mean_bond_length_angstrom": 2.336, "formation_energy_ev_per_atom": -0.029, "bulk_modulus_gpa": 9.865, "shear_modulus_gpa": 3.826, "failures": [], "structure_from_the_learned_potential": {"cubic_cell_side_angstrom": 14.574, "positions_angstrom": {"Ge": [[9.58, 11.888, 1.433], [11.526, 12.596, 13.37], [4.804, 4.907, 13.196], [10.297, 13.093, 7.668], [10.66, 3.468, 1.577], [5.134, 7.866, 11.285], [10.375, 10.12, 9.309], [2.355, 3.092, 0.474], [7.113, 4.064, 7.077], [7.974, 8.673, 10.934], [2.898, 1.818, 3.04], [13.959, 4.722, 9.842], [8.489, 3.83, 3.648]], "S": [[9.386, 12.262, 13.841], [9.525, 0.418, 8.591], [3.467, 7.07, 4.471], [7.829, 6.152, 6.862], [0.597, 4.379, 14.539], [2.811, 0.372, 10.356], [3.274, 3.912, 2.32], [11.602, 14.326, 11.922], [5.501, 14.225, 12.753], [8.785, 13.74, 2.323], [6.776, 8.367, 12.782], [3.474, 8.979, 7.497], [12.228, 2.22, 9.498], [4.979, 10.1, 0.623], [3.683, 6.438, 14.389], [1.371, 5.494, 7.122], [6.249, 11.557, 0.125], [8.724, 2.401, 1.936], [11.689, 11.864, 9.014], [13.735, 3.103, 3.153], [1.807, 1.048, 1.238], [13.901, 7.353, 1.217], [0.822, 12.28, 2.739], [9.116, 10.555, 11.083], [10.63, 1.189, 13.022], [10.417, 4.535, 14.165]], "Se": [[0.156, 8.07, 5.71], [14.306, 9.494, 1.467], [13.697, 10.031, 4.949], [7.035, 0.693, 13.9], [8.129, 12.011, 7.723], [14.035, 1.397, 4.561], [11.432, 8.023, 9.781], [4.327, 8.971, 3.914], [6.964, 4.549, 14.097], [12.726, 13.255, 0.709], [4.746, 10.022, 6.121], [9.455, 6.871, 10.384], [5.635, 2.302, 9.861], [12.89, 7.052, 13.852], [5.995, 11.891, 3.741], [11.135, 7.529, 6.327], [7.727, 3.239, 9.244], [11.708, 4.199, 10.398], [9.023, 9.862, 7.374], [0.783, 11.72, 4.878], [0.124, 12.792, 10.868], [5.057, 5.533, 10.911], [0.074, 7.02, 9.909], [3.03, 8.863, 11.687], [4.748, 1.851, 7.744], [9.725, 10.037, 4.117], [10.673, 4.747, 3.547], [1.72, 1.702, 5.112], [0.782, 3.27, 11.133], [8.124, 2.509, 5.584], [14.467, 3.882, 7.633], [6.023, 12.083, 12.528], [1.974, 9.409, 0.68], [10.668, 6.67, 14.564], [3.729, 2.785, 13.16], [5.056, 1.044, 3.541], [10.944, 1.891, 7.765], [8.444, 9.915, 2.139], [11.839, 11.6, 2.145], [11.094, 8.056, 4.026], [12.665, 2.12, 1.499], [10.008, 5.56, 6.768], [1.752, 14.089, 12.041], [4.104, 13.383, 9.475], [12.232, 10.513, 12.482], [4.746, 4.058, 6.889], [2.703, 12.646, 7.706], [1.302, 6.996, 3.944], [6.63, 5.275, 3.41], [14.19, 2.983, 13.128], [2.127, 6.109, 9.085], [6.188, 8.8, 9.387], [8.581, 1.586, 12.308]], "Te": [[1.924, 6.796, 12.75], [3.01, 11.557, 1.645], [7.126, 6.415, 1.199], [0.144, 10.869, 12.566], [8.394, 12.993, 4.586], [11.295, 13.338, 5.369], [1.593, 10.488, 8.207], [4.427, 13.494, 4.858]]}}, "structure_relaxed_by_dft": {"cubic_cell_side_angstrom": 14.553, "positions_angstrom": {"Ge": [[9.514, 11.954, 1.758], [11.567, 12.904, 13.769], [4.628, 4.794, 13.106], [9.941, 13.096, 8.094], [10.658, 3.924, 1.549], [5.077, 7.699, 11.182], [10.378, 10.204, 9.711], [2.049, 3.03, 0.211], [7.364, 4.189, 6.93], [7.975, 8.528, 11.067], [2.56, 1.84, 2.85], [13.844, 4.67, 9.468], [8.382, 3.88, 3.539]], "S": [[9.407, 12.553, 14.174], [9.29, 0.603, 8.674], [3.413, 6.739, 4.186], [8.19, 6.206, 6.463], [0.259, 4.202, 14.05], [3.183, 0.303, 10.104], [2.83, 3.944, 2.083], [11.577, 0.016, 12.257], [5.401, 14.091, 13.096], [8.435, 13.656, 2.726], [6.638, 8.078, 12.793], [3.595, 8.625, 7.52], [12.087, 2.115, 9.849], [5.049, 9.963, 0.579], [3.412, 6.309, 14.248], [1.241, 5.121, 6.672], [6.556, 11.177, 0.009], [9.01, 2.444, 1.918], [11.464, 12.13, 9.482], [12.45, 2.283, 4.002], [1.513, 1.005, 1.036], [13.78, 7.556, 1.159], [1.27, 12.424, 2.822], [9.027, 10.429, 11.48], [10.428, 1.453, 13.172], [10.515, 4.723, 13.989]], "Se": [[0.357, 8.063, 5.614], [14.348, 9.657, 1.381], [14.156, 10.213, 5.016], [6.94, 0.68, 14.115], [7.882, 11.876, 8.209], [13.851, 0.647, 4.211], [11.562, 8.199, 10.286], [4.317, 8.728, 3.924], [6.787, 4.52, 14.059], [12.634, 13.603, 1.201], [5.149, 9.145, 6.126], [9.568, 6.936, 10.202], [6.084, 2.327, 9.765], [12.876, 7.316, 13.685], [5.065, 11.871, 3.213], [11.32, 7.664, 6.694], [8.001, 3.631, 9.185], [11.647, 4.273, 10.255], [9.05, 9.859, 7.742], [1.48, 11.696, 4.883], [0.244, 12.946, 10.708], [4.883, 5.379, 10.802], [0.214, 6.888, 9.437], [2.996, 8.762, 11.524], [5.215, 1.868, 7.649], [9.609, 9.86, 4.335], [10.115, 5.48, 3.232], [1.36, 1.594, 4.892], [0.873, 3.307, 10.671], [8.377, 2.562, 5.527], [13.996, 3.881, 7.186], [6.124, 12.041, 12.58], [2.011, 9.426, 0.523], [10.627, 6.902, 14.213], [3.55, 2.665, 12.987], [4.845, 1.253, 3.219], [11.154, 1.57, 7.959], [8.668, 9.757, 2.178], [11.794, 11.828, 2.513], [11.545, 8.422, 4.458], [12.847, 3.054, 1.911], [10.354, 5.576, 6.745], [1.959, 14.219, 11.778], [4.678, 13.283, 9.616], [12.281, 10.872, 12.778], [4.977, 4.058, 6.815], [3.681, 12.41, 7.659], [1.284, 7.029, 3.708], [6.207, 4.795, 3.282], [14.176, 2.706, 12.545], [2.105, 5.647, 8.612], [6.298, 8.643, 9.393], [8.383, 1.482, 12.365]], "Te": [[1.783, 6.718, 12.49], [3.199, 11.617, 1.32], [6.673, 6.288, 1.297], [0.226, 11.149, 12.564], [8.169, 12.929, 4.999], [10.885, 13.021, 5.712], [2.104, 10.529, 8.068], [4.496, 13.783, 4.707]]}}, "run_times": ["melt and quench on a learned NEP in LAMMPS, and an anneal on PET-MAD-S 1.6, 6 runs (100 atoms): 1,235 to 1,319 s each on 4 vCPUs (AMD EPYC).", "r²SCAN+rVV10 relaxation in VASP, 6 runs (100 atoms): 481 to 3,545 s each on 16 vCPUs (AMD EPYC, Intel Xeon).", "r²SCAN response to a field in VASP, with no result: 9,535 s on 16 vCPUs (AMD EPYC).", "r²SCAN+rVV10 elastic constants in VASP, 5 runs (100 atoms): 974 to 1,745 s each on 16 vCPUs (AMD EPYC, Intel Xeon).", "HSE06 levels in VASP, 4 runs (100 atoms): 105 to 242 s each on 16 vCPUs (AMD EPYC, Intel Xeon).", "r²SCAN optical spectrum in VASP, 4 runs (100 atoms): 431 to 861 s each on 16 vCPUs (AMD EPYC, Intel Xeon).", "r²SCAN response to a field in VASP, 3 runs (100 atoms): 1,260 to 2,953 s each on 16 vCPUs (AMD EPYC, Intel Xeon).", "r²SCAN+rVV10 force constants in VASP, 3 runs (100 atoms): 581 to 921 s each on 16 vCPUs (AMD EPYC, Intel Xeon).", "r²SCAN+rVV10 elastic constants in VASP, with no result: 1,184 s on 16 vCPUs (AMD EPYC)."]}